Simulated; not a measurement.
{"formula": "RhIrCuSi", "space_group": "F-43m", "property": "plasma frequency and Fermi velocity", "method": {"name": "r²SCAN", "program": "The DFT code and BoltzTraP2 26.3.1", "known_error": "In our tests on 28 metals, its plasma frequencies missed the measured ones by 13% in the median and were mostly too high, most of all in the magnets Fe and FeSn, at 1.7 and 2.6 times the measured."}, "notes": ["BoltzTraP2 interpolated the bands from 145 irreducible k-points. The sums over the Fermi surface are at 300 K, without spin–orbit coupling. The plasma frequency is Drude's, unscreened. All electrons are taken to have one mean free path λ, which isn't calculated. Correlations that make electrons heavier are left out."], "values": {"plasma_frequency_eV": 5.89, "rms_fermi_velocity_1e5_m_per_s": 7.45, "resistivity_times_mean_free_path_1e-16_ohm_m2": 11.1}, "structure": {"cell": {"a": 5.86}, "sites": [["Rh", "4a", 0, 0, 0], ["Ir", "4b", 0.5, 0.5, 0.5], ["Cu", "4c", 0.25, 0.25, 0.25], ["Si", "4d", 0.75, 0.75, 0.75]], "relaxed_in": "r²SCAN", "starting_structure": "a calculated one from the Alexandria database"}, "ground_state": {"method": "r²SCAN", "program": "dft", "energy_above_hull_meV_per_atom": 31, "magnetic_order": "none"}, "notes_on_the_results": {"notes": ["On their own k-mesh, these sums have 0.30 states per eV and atom at the Fermi level."]}, "run_times": {"this_property": ["r²SCAN single point with band energies, 3 runs (4 atoms, 1,024 k-points): from 10 s (bands at 56 k-points) to 17 s (bands at 320 k-points) on 4 vCPUs (AMD EPYC), summing to 39 s.", "BoltzTraP2, band interpolation and Boltzmann transport, 2 runs (4 atoms, 4 bands): 8 s (56 irreducible k-points) and 10 s (145 irreducible k-points) on 4 vCPUs (AMD EPYC).", "Together these used 3.8 vCPU-minutes."]}}